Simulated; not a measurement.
{"material": "amorphous Zn₄₈In₃₉Sn₁₃ oxide", "nominal_atomic_percent": {"In": 16.77, "O": 56.99, "Sn": 5.59, "Zn": 20.65}, "how_its_cells_were_made": "The learned potential PET-MAD-S 1.6 cooled 6 melts of about 100 atoms (starting temperature 2800 to 3100 K) at 61 to 68 K/ps, with its pressure corrected to DFT's, to 45% of their starting temperature, and then to 300 K in a few ps. VASP, in r²SCAN+rVV10 without spin, then relaxed each glass's atoms and volume at 0 K. Springs kept the hot anions from pairing. So fast a quench leaves more disorder than a real glass has, and the composition may really crystallise or unmix.", "cells": 6, "density": {"method": "The volume that VASP's r²SCAN+rVV10 gave after the learned potential's quench.", "known_error": "It was 4% from the measured density (root mean square) in 45 oxide glasses and dense films.", "g_per_cm3": 6.42}, "thermal_conductivity": {"method": "Calculated by the harmonic theory of Allen and Feldman, in r²SCAN+rVV10 without spin, by our plane-wave PAW DFT code. That relaxed each cell's atoms again at its volume, to 0.003 eV/Å, and found its force constants by perturbation theory, at 500 eV and Γ. They were interpolated to 4×4×4 wavevectors, with the long-ranged forces of the Born charges. A mode's diffusivity sums its couplings to the others by the heat flux, and we gave that sum's delta function a Gaussian's standard deviation of 0.94 to 0.99 meV, which is four spacings of the lower half of the modes. The modes have Bose–Einstein statistics, and the structure is frozen at every temperature. Anharmonicity, the long free paths of sound waves, any electrons' heat and a film's interfaces are left out.", "known_error": "It usually reads low, and it failed its check on films. For about 55 bulk oxide glasses at room temperature, it gave a median 0.8 of the measured value, and 0.65 to 1.1 for eight in ten. About a quarter of those were measured as diffusivities, which we multiplied by our own heat capacities. For 19 oxide and nitride films the median was 0.8 too, but that range was 0.5 to 1.6, and it predicted the changes between one laboratory's films no better than assuming none. In–Zn and In–Ga–Zn oxides read 0.45 to 0.75, and no oxide of Hf or Zr could be checked. Other temperatures are nearly unchecked, and the cold values can be much lower still, as Si₃N₄'s was at 100 K.", "numerical_tests": "In tests on three to fourteen oxide cells each, other k-points, a higher cutoff or HSE06 moved the value at 300 K by under 2%. Twice the atoms moved Al₂O₃'s by 2%, and SiO₂'s by −1 ± 8%. VASP's force constants, with our own sum, agreed within 3% in two cells.", "cautions": ["Some of these results are doubtful; see the notes after them."], "at_300_k_w_per_m_k": 0.806, "its_standard_error_over_the_cells": 0.005, "by_cell_at_300_k_w_per_m_k": {"1": 0.786, "2": 0.81, "3": 0.824, "4": 0.807, "5": 0.813, "6": 0.795}, "thermal_diffusivity_at_300_k_mm2_per_s": 0.306, "by_temperature_w_per_m_k": {"100 K": 0.465, "150 K": 0.603, "200 K": 0.698, "250 K": 0.762, "300 K": 0.806, "400 K": 0.858, "500 K": 0.886, "600 K": 0.902}, "notes_on_the_results": {"cautions": ["In cell 6, the Bragg reflections are near or over our limit for a glass, so there may be some crystalline order."]}}, "minimum_thermal_conductivity": {"method": "Cahill and Pohl's formula, for comparison, with the speeds of sound from Voigt's averages of VASP's r²SCAN+rVV10 elastic constants. For those a learned potential proposed how the ions follow a strain.", "known_error": "For about 75 oxides and nitrides, the value at 300 K was a median 1.0 times the measured one, and 0.7 to 1.6 for eight in ten. Such cells' Young's moduli average about a fifth under the measured ones, so the speeds are probably a tenth low.", "longitudinal_and_transverse_speeds_km_per_s": [5.13, 2.52], "at_300_k_w_per_m_k": 0.93, "at_high_temperature_w_per_m_k": 1.0}, "thermodynamics": {"method": "Our harmonic sums over the same r²SCAN+rVV10 modes of our DFT code, at constant volume.", "known_error": "They weren't checked against measurements. They leave out anharmonicity, expansion, the glass transition and the configurational entropy.", "heat_capacity_j_per_g_k": {"100 K": 0.19, "150 K": 0.272, "200 K": 0.334, "250 K": 0.378, "300 K": 0.41, "400 K": 0.449, "500 K": 0.47, "600 K": 0.482}, "vibrational_entropy_at_300_k_j_per_k_and_mole_of_atoms": 22.6, "zero_point_energy_mev_per_atom": 59.9}, "vibrations": {"method": "Our sums over the same harmonic r²SCAN+rVV10 modes and Allen–Feldman diffusivities of our DFT code, with the cells pooled. A participation ratio is 1 where all atoms share a mode's energy equally.", "known_error": "They weren't checked against measurements. In four cells of various glasses, VASP's wavenumbers agreed within about 5 cm⁻¹ (root mean square). So small a cell describes the lowest band poorly, and overstates a localised mode's participation ratio.", "columns": ["per cent of the modes", "their mean diffusivity in mm²/s", "per cent of the conductivity at 300 K", "their mean participation ratio at Γ", "per cent of the infrared intensity at Γ, by the Born charges of every cell"], "by_wavenumber_per_cm": {"0 to 50": [1.7, 0.878, 6.3, 0.19, 0.2], "50 to 100": [10.5, 0.441, 18.7, 0.29, 1.4], "100 to 150": [13.2, 0.389, 20.4, 0.33, 2.3], "150 to 200": [9.8, 0.373, 14.2, 0.37, 4.4], "200 to 250": [8.9, 0.266, 8.9, 0.37, 5.5], "250 to 300": [6.9, 0.176, 4.4, 0.32, 8.8], "300 to 350": [6.1, 0.197, 4.1, 0.25, 13.4], "350 to 400": [6.4, 0.234, 4.7, 0.26, 16.5], "400 to 450": [6.8, 0.251, 5.0, 0.27, 15.9], "450 to 500": [6.6, 0.258, 4.6, 0.27, 12.6], "500 to 550": [6.8, 0.228, 3.9, 0.25, 7.5], "550 to 600": [6.3, 0.204, 2.9, 0.22, 4.9], "600 to 650": [5.3, 0.149, 1.6, 0.16, 3.5], "650 to 700": [3.1, 0.069, 0.4, 0.08, 2.1], "700 to 750": [1.2, 0.026, 0.1, 0.04, 1.0], "750 to 800": [0.1, 0.008, 0.0, 0.02, 0.1]}}, "dielectric_response": {"method": "Perturbation theory in r²SCAN+rVV10 by our DFT code, on a shifted 2×2×2 mesh, with the ions' part from the harmonic modes at Γ. One soft mode can dominate that part in a cell, so these are medians over every cell.", "known_error": "These weren't themselves checked against measurements. In 356 oxide cells both constants were a median 2% above those of a method in VASP, whose static constant erred by about 25% against measured oxides. That one was 1.6 to 1.8 times too high for five of nine films with much La or Zr, and only 0.4 to 0.6 of the four highest measured constants, those of Nb₂O₅, SrTa₂O₆, LaLuO₃ and a bismuth borate.", "electronic_dielectric_constant": 4.47, "static_dielectric_constant": 15.4, "mean_born_charges_e": {"In": 3.25, "O": -2.12, "Sn": 3.99, "Zn": 2.14}}, "run_times": ["r²SCAN+rVV10 relaxation, perturbation theory with a field and Allen–Feldman sums in our DFT code, 6 runs (98 to 102 atoms): 457 to 789 s each on 16 vCPUs (AMD EPYC)."]}